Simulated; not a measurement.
{"formula": "Fe2BP3O12", "space_group": "P6_3/m", "property": "relaxed structure and ground state", "method": {"name": "AM05", "program": "VASP 6.6.1", "in_general": "The crystal is relaxed with density functional theory in VASP, a plane-wave PAW code, using AM05, a GGA functional, with spin. DFT starts from a learned potential's guess (PET-MAD or PET-OMat) where that lies near the starting structure, and from the starting structure too where the guess goes far. A few collinear magnetic orders are tried wherever a moment survives, and the relaxation keeps the starting symmetry unless such an order lowers it. All this is at 0 K, for perfectly ordered crystals, without zero-point energy, spin–orbit coupling, a Hubbard U or long-range dispersion forces. VASP gives the energies, forces and stresses, and our own optimiser moves the atoms and the cell, with the stress corrected for the finite cutoff."}, "values": {"volume_Å3_per_atom": 11.79, "density_g_per_cm3": 3.19, "band_gap_eV": 1.24, "least_direct_gap_eV": 1.27, "magnetic_order": "antiferromagnetic", "net_spin_moment_μB_per_formula_unit": 0.0, "largest_atomic_spin_moment_μB": 3.74}, "structure": {"cell": {"a": 8.104, "c": 7.466}, "sites": [["Fe", "4f", "1/3", "2/3", 0.0465], ["B", "2a", 0, 0, 0.25], ["P", "6h", 0.3615, 0.0442, 0.25], ["O", "6h", 0.0528, 0.1882, 0.25], ["O", "6h", 0.1278, 0.5212, 0.25], ["O", "12i", 0.1626, 0.7252, 0.58]], "relaxed_in": "AM05", "starting_structure": "a measured one from the Crystallography Open Database", "before_relaxation": {"space_group": "P6_3/m", "cell": {"a": 8.031, "c": 7.409}, "sites": [["Fe", "4f", "1/3", "2/3", 0.0481], ["B", "2a", 0, 0, 0.25], ["P", "6h", 0.3604, 0.045, 0.25], ["O", "6h", 0.0571, 0.1904, 0.25], ["O", "6h", 0.1263, 0.5214, 0.25], ["O", "12i", 0.1624, 0.7282, 0.5797]]}}, "measured": ["Measured at an unlisted temperature: a = 8.031 Å and c = 7.409 Å (Zhang et al., Journal of Solid State Chemistry, 2010; COD 1563586). The relaxed volume is 2.6% larger. In the measured cell, the relaxed fractional coordinates put every atom within 0.03 Å of its measured place."], "notes_on_the_results": {"notes": ["Relaxed Fe₂BP₃O₁₂: space group P6_3/m, 36 atoms in the primitive cell, 11.79 Å³ per atom, 3.19 g/cm³", "Neighbours: Fe has 6 O (3 at 1.92 and 3 at 2.12 Å) [FeO₆ octahedron, uneven bonds, angles 74 to 98°]. B has 3 O at 1.36 Å. P has 4 O (2 at 1.52, 1 at 1.54 and 1 at 1.59 Å). O1 has 1 B at 1.36 Å and 1 P at 1.59 Å (B–O–P 139°). O2 has 1 P at 1.54 Å and 2 Fe at 2.12 Å. O3 has 1 P at 1.52 Å and 1 Fe at 1.92 Å (P–O–Fe 144°). The shortest Fe–Fe distance is 3.04 Å.", "Elemental O couldn't be calculated in AM05, so there is no formation energy.", "Magnetism: antiferromagnetic, with no net moment. Spins are opposed in all of the Fe–Fe pairs at 3.04 Å. The spins form alternating (111) layers, 1.8 Å apart. The moments within atomic spheres, whose radii are about 0.4 of each atom's shortest bond and so grow with it, are Fe ±3.74, O3 ±0.10 μB.", "This is the lowest state found from ten collinear starts. On the structure relaxed from parallel spins, rougher runs with fewer k-points give the states these energies in meV per Fe, by the share of Fe–Fe pairs that are opposed: this order (all at 3.03 Å and none at 4.73 Å), −50; all at 3.03 Å and 1/3 at 4.73 Å, −43; all at 3.03 Å and 2/3 at 4.73 Å, −35; none at 3.03 Å and all at 4.73 Å, −31; parallel, 0. With each relaxed and with the full k-points, this state lies 50 meV per Fe below parallel spins. The list leaves out further states, from −27 up.", "Band gap (AM05): 1.24 eV, indirect, from a point near k = (0.31, 0.34, 0.39) to Γ. The least direct gap is 1.27 eV, at A. Here k is in the reciprocal axes of the conventional cell."]}, "run_times": {"this_calculation": ["The learned potential PET-OMat, first guess at the structure, which DFT may not use (36 atoms): 12 s on 4 vCPUs (AMD EPYC).", "VASP, AM05 single point, 14 runs: from 78 s (36 atoms, 3×3×3 k-mesh, light settings) to 25 min (72 atoms, 24 k-points, spin-polarised, light settings) on 32 vCPUs, summing to 1.8 h.", "The learned potential PET-OMat, finite-difference Hessian to precondition DFT's relaxation, 4 runs (36 atoms): 11 to 12 s each on 4 vCPUs (Intel Xeon), summing to 46 s.", "VASP, AM05 relaxation, 4 runs (36 atoms): from 3.7 min (80 k-points, 3 steps) to 12 min (36 k-points, spin-polarised, 4 steps) on 32 vCPUs, summing to 34 min.", "VASP, AM05 single point with band energies (36 atoms, 4×4×4 k-mesh, bands at 153 k-points, spin-polarised): 35 min on 32 vCPUs (Intel Xeon).", "Together these used 94 vCPU-hours."]}}